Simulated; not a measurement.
{"formula": "TlInTe2", "space_group": "I4/mcm", "property": "the gap in a hybrid whose exact exchange follows the crystal's screening at every distance", "method": {"name": "a range-separated dielectric-dependent hybrid, starting from the crystal as relaxed in r²SCAN+rVV10", "program": "dft", "run_in": "DD-RSH-CAM with spin–orbit coupling", "in_general": "DD-RSH-CAM (Chen et al., 2018, Phys. Rev. Materials 2, 073803) has full exact exchange at short range, and at long range a share 1/ε∞, by r²SCAN. Elements beyond Ni bring spin–orbit coupling, except beside some lanthanides. Zero-point motion is omitted. On 37 semiconductors without O or Cu, at measured cells, its mean error was 0.16 eV, and plain HSE06's 0.22. Many oxides' gaps are 0.5 to 1 eV too wide. The DFT code gives the permittivity, the screening and the levels. Our own scripts fit the range, and find the band edges, taking levels between the k-mesh's points from a like hybrid of shorter range."}, "values": {"band_gap_by_DD-RSH-CAM_in_eV": 0.84, "excess_of_the_least_direct_gap_over_the_band_gap_by_DD-RSH-CAM_in_eV": 0.02, "electronic_permittivity_by_r²SCAN": 11.22, "inverse_range_of_the_screening_in_Å⁻¹": 1.16}, "structure": {"cell": {"a": 8.525, "c": 7.22}, "sites": [["Tl", "4a", 0, 0, 0.25], ["In", "4b", 0, 0.5, 0.25], ["Te", "8h", 0.1803, 0.6803, 0]], "relaxed_in": "r²SCAN+rVV10", "starting_structure": "a measured one from the Crystallography Open Database"}, "notes_on_the_results": {"notes": ["The DFT code calculated the crystal as relaxed in r²SCAN+rVV10, with no atom moved, and made its orbitals self-consistent in the dielectric-dependent hybrid DD-RSH-CAM. Here its share of exact exchange falls from 100% at short range to 8.9% at long range, and the rest is PBE's. The share is half way down when two electrons are 0.41 Å apart.", "The share at long range is the inverse of the electronic permittivity, which by perturbation theory in r²SCAN is 11.2, the mean of the principal values 10.8, 10.8 and 12.1.", "The inverse range, μ = 1.16 Å⁻¹, is fitted to the screening, as calculated at 1078 wavevectors in the random-phase approximation on r²SCAN's bands.", "Band gap in DD-RSH-CAM, with spin–orbit coupling: 0.84 eV, indirect, from the zone-boundary point k = (1, 0, 0) to a point near k = (0.5, 0.5, 0.26). The least direct gap is 0.86 eV, at a point near k = (1, 0, 0.11). Without the coupling the band gap is 0.92 eV. The change that the coupling makes was found on a coarser k-mesh. Here k is in the reciprocal axes of the conventional cell."]}, "run_times": {"this_calculation": ["r²SCAN DFPT permittivity and Born charges with their ground state (8 atoms, 5×5×5 k-mesh, 6×6×6 k-mesh for the field's response in a reduced basis): 2.6 min on 16 vCPUs (Intel Xeon).", "RPA@r²SCAN dielectric matrix at one q-point with its ground state (8 atoms, 3 k-points, 1,094 empty bands, 150 eV screening cutoff): 11 s on 16 vCPUs (AMD EPYC).", "DD-RSH-CAM single point, 2 runs (8 atoms): 85 s (4×4×4 k-mesh) and 4.0 min (45 k-points) on 16 vCPUs (AMD EPYC).", "DD-RSH-CAM's screened stand-in single point with band energies, 2 runs (8 atoms): 75 s (4×4×4 k-mesh, bands at 4 k-points) and 5.9 min (45 k-points, bands at 5 k-points) on 16 vCPUs (AMD EPYC).", "r²SCAN+SOC single point with band energies (8 atoms, 45 k-points, with a search for the band edges over many further k-points): 97 s on 16 vCPUs (AMD EPYC).", "DD-RSH-CAM+SOC single point (8 atoms, 45 k-points): 24 min on 16 vCPUs (AMD EPYC).", "DD-RSH-CAM's screened stand-in+SOC single point with band energies (8 atoms, 45 k-points, bands at 3 k-points): 21 min on 32 vCPUs (Intel Xeon).", "Together these used 22 vCPU-hours."]}}